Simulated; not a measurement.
{"formula": "Ca6Sn2ON", "space_group": "Fm-3m", "property": "optical response and colour of a metal", "method": {"name": "r²SCAN", "program": "dft", "known_error": "In our tests on 21 metals, its reflectance near 633 nm missed the measured one by 4 percentage points in the median, but by 19 to 28 in copper, TiN and AuAl₂, and in an earlier test by 38 in VN."}, "notes": ["The spectrum is that of independent particles, without local fields or spin–orbit coupling. The free electrons' damping isn't calculated, but taken as 0.1 eV. The transitions between bands are smeared by 0.1 eV, and their lifetimes, which would smooth peaks and dips, are left out.", "A reflectance is a flat surface's at normal incidence, and the colour is that of its mirror reflection in daylight. They and ε are means over polarisations. The film is free-standing and has that mean ε, and the sunlight is AM1.5G. The sphere is far smaller than the wavelength, and a value for a range is a mean over photon energy.", "The lowest plasmon is taken as the first energy at which ε₁ rises through zero with an ε₂ under 2, or under 5 if that zero is sharp. The strongest peak of energy loss can lie far higher. Over 8 eV ε₁ often grazes zero, so the plasmon can be many eV wide, and another zero could have counted. Its energy hasn't been tested against measurement."], "values": {"unscreened_plasma_energy_of_free_electrons_eV": 2.89, "lowest_plasmon_eV": 10.59, "interband_onset_eV": null, "reflectance_percent": {"450 nm": 30, "550 nm": 28, "633 nm": 24, "650 nm": 23}, "permittivity_at_633_nm": {"ε1": 8.2, "ε2": 2.3}, "interband_ε2": {"0.5 eV": 4.5, "0.75 eV": 2.6, "1 eV": 2.2, "1.25 eV": 1.9, "1.5 eV": 1.7, "2 eV": 2.5, "3 eV": 6.8, "5 eV": 6.2}, "colour_CIELAB": {"L*": 60, "a*": -3, "b*": -3, "C*": 4}, "sunlight_absorbed_by_an_opaque_piece_percent": 70, "daylight_through_a_10_nm_film_percent": 58, "absorption_of_a_small_sphere_in_water_um2_per_um3": {"400 to 700 nm": 8.1, "700 to 1350 nm": 10}, "mean_interband_ε2_from_800_to_2500_nm": 2.3}, "structure": {"cell": {"a": 9.696}, "sites": [["Ca", "24e", 0.2522, 0, 0], ["Sn", "8c", 0.25, 0.25, 0.25], ["O", "4a", 0, 0, 0], ["N", "4b", 0.5, 0.5, 0.5]], "relaxed_in": "r²SCAN", "starting_structure": "a calculated one from the Materials Project"}, "ground_state": {"method": "r²SCAN", "program": "dft", "energy_above_hull_meV_per_atom": 0, "magnetic_order": "none"}, "notes_on_the_results": {"notes": ["The mean ε₁ first rises through zero at 1.10 eV, but with an ε₂ of 2.7 that is too damped to count as a plasmon. With such a loss a zero counts only if its width is under a fifth of its energy, and this one's width is 0.40 eV. The lowest zero that is sharp, or has little loss, is the plasmon at 10.59 eV.", "Up to 8 eV, the mean ε₂ of the transitions between bands has local peaks of 16 at 3.8 eV and 3.8 at 7.0 eV. It is already over 1 at 0.3 eV, the lowest energy that is looked at, so no onset is given. A clear window, in which it stays under 1 just above the plasmon, is looked for only where the plasmon lies under 5 eV.", "Between 0.5 and 5 eV, a small sphere of it in water absorbs with its most prominent peak at 0.93 eV, where its cross-section for each volume is 30 μm² per μm³ and ε is −3.0 + 3.3i. By 5 eV that cross-section has risen further, to 87. The sphere's plasmon needs ε₁ near −3.5 and a small ε₂."]}, "run_times": {"this_property": ["r²SCAN single point with independent-particle optics (10 atoms, 7×7×7 k-mesh, 95 empty bands, k·p interpolation between the k-points): 16 min on 4 vCPUs (AMD EPYC)."]}}